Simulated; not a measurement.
{"formula": "Mg2RhPd2Zn5", "space_group": "P4/mbm", "property": "Bader charges", "method": {"name": "r²SCAN, with Bader's analysis of the density", "program": "our DFT code", "known_error": "In our tests on over 100 crystals, our DFT code's and VASP's mean charges of an element differed by 0.01 e in the median, and by about 0.3 e at most, in perchlorates, where our DFT code's match a calculation with all the electrons."}, "notes": ["A Bader charge is not an oxidation state: in a salt it's usually smaller, and in an alloy it also counts how the atoms share the space.", "Our own script averages the atoms' charges, and gives any maximum of the density on a bond between two like atoms of a non-metal or metalloid to those atoms.", "Electrons between the atoms, as in an electride, count as an atom's unless the density has a maximum there."], "structure": {"cell": {"a": 8.87, "c": 3.919}, "sites": [["Mg", "4g", 0.1736, 0.6736, 0], ["Rh", "2a", 0, 0, 0], ["Pd", "4g", 0.3765, 0.8765, 0], ["Zn", "2c", 0, 0.5, 0.5], ["Zn", "8j", 0.0678, 0.1935, 0.5]], "relaxed_in": "r²SCAN", "starting_structure": "a calculated one from the Alexandria database"}, "values": {"mean_charges_e": {"Mg": 1.58, "Rh": -0.72, "Pd": -1.27, "Zn": 0.02}, "mean_basin_volumes_Å3": {"Mg": 6.2, "Rh": 20.9, "Pd": 21.8, "Zn": 15.5}}, "ground_state": {"method": "r²SCAN", "program": "our DFT code", "energy_above_hull_meV_per_atom": 72, "magnetic_order": "none"}, "run_times": {"this_property": ["Our DFT code, r²SCAN single point with Bader charges (20 atoms, 288 k-points): 28 s on 16 vCPUs (Intel Xeon)."]}}